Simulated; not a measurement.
{"material": "amorphous SiO₂/largely crystalline HfO₂ with an oxide layer of 75% Po and 25% Lu", "family": "dipole layers between amorphous silica and largely crystalline hafnia", "design": {"dopant": "Lu", "codopant": "Po", "share": 75}, "added_cations_1e14_per_cm2": {"Lu": 1.81, "Po": 5.44}, "method": "Learned potentials made this structure. NEP89 quenched the two films, and PET-MAD relaxed them, and then, with every mass set to 25 u, melted the middle of the stack at 5000 K, held it at 3200 K for 4.5 ps, cooled it to 1400 K in 9 ps and then to 100 K, and relaxed it. r²SCAN at 500 eV (PAW, Γ point, dipole correction) then relaxed it for up to 12 steps, towards 0.12 eV/Å. Atoms tagged 0 stayed where the potentials put them, and those tagged 2 moved as one body. The undoped stacks' and crystalline oxides' values were calculated beforehand in the DFT code, with the same PAW files. A threshold shift is the vacuum step of a blank, which is the same stack with a layer of HfO₂, less this stack's.", "check_against_measurements": "This method missed its check: for six elements, differences between mean shifts were 0.32 V off, where 0.25 was allowed and predicting no change gives 0.44. That supports a large change's direction, and not its size. The other quantities are unchecked. No measured shift was compared for Lu. No measured shift was compared for Po.", "limits": "There is no silicon channel, gate metal or fixed charge, and the layer was put at the interface by hand. The potentials have no explicit long-range electrostatics. PET-MAD's energies favour large dipoles more than r²SCAN's do, so it probably exaggerates differences between layers. The slab's free faces can set its gap. The melt's height is fixed by an assumed volume for each oxide, which the added thickness mostly repeats.", "note": "This is one small glass. Its step scatters from glass to glass by 0.6 to 1.2 V, depending on the layer, so only the mean of many is a prediction. A state's shares are as the DFT code divides it among the atoms, and another division would give other shares.", "zero_of_the_shifts": "The blank only adds HfO₂ to HfO₂, which should shift nothing, yet its vacuum step lies 0.26 ± 0.05 V from that of the stack with no layer, for an unknown cause. So the zero of these shifts is unsure by about that much, and those from the blank were mostly more negative than the measured ones.", "threshold_shift_of_all_cells_V": {"mean": -0.796, "standard_error": 0.071, "cells": 125, "mean_from_the_stack_with_no_layer": -0.527}, "r2SCAN": {"vacuum_step_hafnia_less_silica_eV": -0.74, "slab_gap_eV": 3.371, "highest_filled_state_shares": {"Si": 0.0, "O": 0.91, "Hf": 0.04, "Po": 0.0, "Lu": 0.05}, "lowest_empty_state_shares": {"Si": 0.04, "O": 0.47, "Hf": 0.0, "Po": 0.49, "Lu": 0.0}, "threshold_shift_V": -1.282, "largest_force_left_eV_per_angstrom": 0.379, "dopants": {"Lu": {"effective_coordination_number": 6.56, "oxygen_bond_angstrom": 2.271, "share_of_its_oxygens_on_Si": 0.17, "share_of_its_oxygens_on_Hf": 0.67}, "Po": {"effective_coordination_number": 3.65, "oxygen_bond_angstrom": 2.068, "share_of_its_oxygens_on_Si": 0.5, "share_of_its_oxygens_on_Hf": 0.25}}, "Si_O_Si_bridges": 39, "oxygens_on_one_Si": 18, "O_O_bonds": 0}, "structure_from_the_learned_potentials": {"cell_angstrom": [10.5, 10.5, 30.0], "elements": "Si O Si O Si O Si Si O O O Si O Si O O O Si O O O O Si O Si O O O O Si O O O O O O Si Si Si Si Si O O O O O Si O O O O O O O O O Si O O O Si Si O O O Si O Si O O Si Si O O Hf Hf O O Hf O Hf O O O O Hf Hf O Hf O Hf O O Hf O O O O O Hf O Hf O O O O Hf O O O O Hf O O Hf O O Hf Hf O O Hf O Hf Hf O Hf O O O Hf O O O Hf O O O O O O Hf Hf O O O O O Po O O Lu O O Po O O Po Po O O O Po Po O Lu O", "tags": "01010000111111011111110110011001001011101000011110000010000101001101001012122112212112211222111221112121111122121111221112221212122122122212122211111111111111111111111", "positions_angstrom": [[3.743, 9.258, 7.581], [2.14, 5.831, 12.422], [0.996, 9.025, 6.74], [3.265, 4.573, 10.35], [5.669, 6.847, 7.747], [3.729, 0.395, 7.795], [1.188, 6.043, 6.42], [9.689, 3.949, 6.189], [9.283, 1.452, 14.707], [7.27, 8.74, 13.388], [7.55, 3.664, 12.767], [8.697, 1.291, 9.648], [9.76, 8.162, 12.565], [1.961, 5.503, 10.786], [6.398, 7.084, 9.172], [8.182, 6.154, 13.429], [1.373, 0.737, 14.265], [7.447, 4.768, 13.94], [0.532, 4.795, 10.247], [9.02, 0.025, 10.644], [8.134, 4.14, 15.251], [1.598, 7.672, 14.401], [3.985, 4.706, 6.542], [5.617, 3.115, 11.124], [2.779, 6.848, 13.582], [5.349, 4.508, 5.616], [6.988, 3.467, 7.45], [8.403, 2.596, 10.59], [2.673, 1.445, 16.797], [10.188, 5.199, 8.855], [9.614, 4.097, 7.816], [5.35, 9.362, 14.972], [8.946, 6.193, 9.139], [3.477, 3.138, 6.78], [2.566, 4.236, 16.832], [4.702, 2.614, 8.862], [2.67, 2.809, 17.562], [8.188, 7.609, 12.722], [4.155, 3.114, 10.364], [4.295, 1.884, 7.477], [7.181, 3.52, 11.213], [2.595, 9.152, 6.432], [4.532, 5.652, 7.792], [8.241, 4.316, 5.484], [0.747, 9.041, 8.35], [4.179, 3.333, 14.708], [0.41, 8.108, 15.516], [7.761, 7.438, 11.184], [10.258, 9.537, 15.058], [8.18, 1.117, 6.445], [0.695, 7.567, 6.073], [9.844, 1.242, 8.455], [0.072, 10.287, 6.252], [0.232, 5.026, 5.603], [1.758, 7.016, 10.205], [2.716, 5.594, 6.017], [6.854, 4.629, 6.298], [5.634, 1.477, 6.665], [7.288, 1.22, 8.856], [3.233, 2.113, 11.221], [9.772, 1.103, 6.803], [0.078, 0.658, 15.269], [5.046, 8.304, 7.245], [3.22, 8.6, 8.974], [7.21, 4.946, 10.491], [7.595, 6.401, 9.989], [6.85, 6.189, 6.808], [1.718, 8.5, 9.587], [0.929, 5.877, 8.031], [10.278, 2.436, 6.005], [4.687, 4.803, 15.239], [7.044, 1.832, 7.36], [3.949, 9.937, 18.801], [3.046, 3.002, 22.504], [8.916, 2.587, 16.373], [1.797, 6.494, 24.09], [5.9, 4.749, 24.514], [1.622, 4.604, 20.608], [2.736, 10.026, 20.418], [0.651, 4.745, 24.516], [1.798, 2.996, 24.09], [4.158, 1.271, 20.808], [8.295, 2.996, 22.504], [6.886, 8.201, 20.637], [1.423, 2.887, 18.69], [9.709, 8.244, 22.986], [7.047, 2.997, 24.09], [4.082, 6.533, 18.979], [2.809, 2.934, 20.479], [0.653, 8.245, 24.51], [4.46, 8.248, 22.986], [5.574, 9.998, 22.7], [4.181, 4.643, 20.761], [5.372, 4.84, 18.907], [0.943, 8.228, 17.01], [0.653, 1.247, 24.513], [8.294, 6.5, 22.503], [6.967, 1.265, 20.559], [9.384, 9.97, 18.904], [5.364, 8.227, 19.165], [3.094, 4.75, 24.462], [7.998, 6.53, 20.398], [0.323, 6.493, 22.7], [1.353, 9.492, 10.859], [4.164, 8.338, 20.868], [1.666, 8.236, 20.542], [8.007, 9.99, 20.37], [9.463, 8.143, 20.763], [0.325, 2.997, 22.7], [3.044, 9.996, 22.502], [3.986, 0.61, 13.701], [9.71, 4.745, 22.987], [5.17, 0.734, 16.832], [5.18, 8.484, 17.16], [0.099, 1.138, 19.124], [9.252, 6.392, 18.653], [8.344, 1.25, 24.462], [1.796, 9.995, 24.087], [0.288, 8.31, 19.005], [0.021, 1.223, 16.824], [3.908, 3.015, 18.656], [9.71, 1.247, 22.986], [5.902, 1.247, 24.515], [7.046, 6.497, 24.089], [7.918, 3.036, 20.342], [3.095, 8.247, 24.46], [2.7, 6.433, 20.392], [3.094, 1.248, 24.455], [8.247, 8.369, 16.94], [8.341, 4.748, 24.458], [4.46, 4.748, 22.987], [6.534, 3.187, 18.817], [8.345, 8.247, 24.462], [8.294, 9.998, 22.505], [0.151, 4.668, 19.144], [5.574, 2.997, 22.702], [3.045, 6.497, 22.503], [5.903, 8.25, 24.513], [6.865, 4.862, 20.564], [0.321, 9.996, 22.7], [1.358, 10.047, 18.877], [4.462, 1.247, 22.984], [7.048, 9.997, 24.091], [5.574, 6.499, 22.699], [3.477, 5.894, 14.732], [9.85, 6.848, 15.463], [3.808, 7.888, 12.898], [9.427, 4.776, 20.776], [5.17, 9.481, 13.044], [7.62, 1.39, 17.029], [10.2, 4.387, 17.015], [5.513, 1.3, 18.94], [5.932, 5.239, 14.262], [6.655, 6.531, 18.65], [2.806, 2.251, 13.497], [9.31, 2.906, 18.818], [1.213, 6.382, 18.94], [8.175, 6.434, 16.847], [1.099, 5.006, 15.619], [6.628, 9.897, 18.821], [9.456, 1.225, 20.839], [0.965, 3.372, 14.555], [10.372, 10.042, 12.142], [3.72, 9.918, 16.611], [5.183, 4.884, 16.775], [6.926, 9.955, 16.587], [1.593, 1.283, 20.631]]}, "structure_after_r2SCAN": {"cell_angstrom": [10.5, 10.5, 30.0], "elements": "Si O Si O Si O Si Si O O O Si O Si O O O Si O O O O Si O Si O O O O Si O O O O O O Si Si Si Si Si O O O O O Si O O O O O O O O O Si O O O Si Si O O O Si O Si O O Si Si O O Hf Hf O O Hf O Hf O O O O Hf Hf O Hf O Hf O O Hf O O O O O Hf O Hf O O O O Hf O O O O Hf O O Hf O O Hf Hf O O Hf O Hf Hf O Hf O O O Hf O O O Hf O O O O O O Hf Hf O O O O O Po O O Lu O O Po O O Po Po O O O Po Po O Lu O", "tags": "01010000111111011111110110011001001011101000011110000010000101001101001012122112212112211222111221112121111122121111221112221212122122122212122211111111111111111111111", "positions_angstrom": [[3.743, 9.258, 7.581], [2.26, 5.661, 12.283], [0.996, 9.025, 6.74], [3.282, 4.606, 10.117], [5.669, 6.847, 7.747], [3.729, 0.395, 7.795], [1.188, 6.043, 6.42], [9.689, 3.949, 6.189], [9.772, 1.277, 14.327], [7.869, 8.504, 13.613], [7.634, 3.44, 12.633], [8.707, 1.311, 9.63], [10.082, 8.031, 12.196], [1.981, 5.466, 10.66], [6.398, 7.084, 9.172], [8.757, 5.872, 13.108], [1.698, 0.365, 13.738], [7.858, 4.612, 13.702], [0.535, 4.761, 10.213], [9.018, 0.12, 10.685], [8.507, 3.884, 14.987], [2.052, 7.674, 14.009], [3.985, 4.706, 6.542], [5.625, 3.146, 11.051], [3.118, 6.763, 13.171], [5.349, 4.508, 5.616], [6.988, 3.467, 7.45], [8.44, 2.724, 10.382], [3.231, 1.457, 15.829], [10.188, 5.199, 8.855], [9.614, 4.097, 7.816], [5.38, 9.032, 14.296], [8.946, 6.193, 9.139], [3.477, 3.138, 6.78], [3.02, 4.116, 16.319], [4.702, 2.614, 8.862], [3.235, 2.613, 16.908], [8.611, 7.442, 12.656], [4.155, 3.182, 10.33], [4.295, 1.884, 7.477], [7.194, 3.508, 11.097], [2.595, 9.152, 6.432], [4.532, 5.652, 7.792], [8.241, 4.316, 5.484], [0.747, 9.041, 8.35], [4.683, 3.45, 14.067], [0.858, 7.906, 15.127], [7.781, 7.449, 11.244], [10.583, 9.312, 14.781], [8.18, 1.117, 6.445], [0.695, 7.567, 6.073], [9.844, 1.242, 8.455], [0.072, 10.287, 6.252], [0.232, 5.026, 5.603], [1.731, 7.012, 10.187], [2.716, 5.594, 6.017], [6.854, 4.629, 6.298], [5.634, 1.477, 6.665], [7.288, 1.22, 8.856], [3.167, 2.361, 11.313], [9.772, 1.103, 6.803], [0.53, 0.41, 14.886], [5.046, 8.304, 7.245], [3.22, 8.6, 8.974], [7.186, 5.011, 10.561], [7.609, 6.43, 10.008], [6.85, 6.189, 6.808], [1.728, 8.505, 9.582], [0.929, 5.877, 8.031], [10.278, 2.436, 6.005], [5.138, 4.817, 14.806], [7.044, 1.832, 7.36], [4.586, 9.551, 18.258], [3.65, 2.65, 21.93], [9.266, 2.277, 16.071], [2.401, 6.142, 23.517], [6.504, 4.396, 23.941], [2.236, 4.242, 19.992], [3.376, 9.718, 19.871], [1.254, 4.392, 23.943], [2.401, 2.644, 23.517], [4.77, 0.932, 20.193], [8.899, 2.643, 21.931], [7.488, 7.848, 20.093], [2.043, 2.526, 18.081], [10.313, 7.892, 22.413], [7.651, 2.644, 23.517], [4.674, 6.212, 18.455], [3.446, 2.566, 19.887], [1.256, 7.892, 23.937], [5.063, 7.896, 22.412], [6.178, 9.646, 22.127], [4.784, 4.27, 20.175], [5.947, 4.503, 18.385], [1.51, 7.965, 16.566], [1.256, 0.894, 23.94], [8.898, 6.147, 21.93], [7.547, 0.952, 19.914], [10.017, 9.642, 18.414], [5.985, 7.902, 18.634], [3.697, 4.397, 23.889], [8.597, 6.171, 19.866], [0.927, 6.14, 22.127], [1.459, 9.58, 10.778], [4.784, 7.998, 20.312], [2.287, 7.927, 20.018], [8.564, 9.66, 19.793], [10.061, 7.771, 20.214], [0.929, 2.644, 22.127], [3.647, 9.643, 21.929], [4.692, 0.304, 12.239], [10.314, 4.392, 22.414], [5.596, 0.279, 16.157], [5.725, 8.042, 16.535], [0.714, 0.809, 18.614], [9.837, 6.05, 18.103], [8.948, 0.898, 23.888], [2.4, 9.642, 23.514], [0.89, 8.007, 18.545], [0.538, 0.978, 16.408], [4.501, 2.667, 17.983], [10.314, 0.895, 22.413], [6.505, 0.894, 23.942], [7.649, 6.145, 23.516], [8.514, 2.705, 19.791], [3.698, 7.894, 23.887], [3.291, 6.101, 19.841], [3.698, 0.896, 23.882], [8.712, 8.106, 16.556], [8.945, 4.395, 23.885], [5.063, 4.395, 22.414], [7.21, 2.919, 18.137], [8.949, 7.895, 23.889], [8.898, 9.646, 21.932], [0.776, 4.347, 18.558], [6.177, 2.645, 22.128], [3.648, 6.145, 21.93], [6.506, 7.897, 23.94], [7.455, 4.501, 20.03], [0.925, 9.643, 22.127], [2.006, 9.754, 18.323], [5.066, 0.894, 22.411], [7.652, 9.644, 23.518], [6.177, 6.146, 22.126], [3.947, 5.935, 14.335], [10.393, 6.595, 15.06], [3.993, 7.666, 12.174], [10.04, 4.412, 20.181], [5.542, 9.049, 12.355], [8.033, 0.899, 16.494], [10.786, 4.054, 16.413], [6.207, 0.972, 18.167], [6.477, 5.401, 14.047], [7.246, 6.182, 18.123], [3.417, 1.88, 13.383], [9.877, 2.565, 18.217], [1.789, 6.077, 18.413], [8.675, 6.191, 16.409], [1.582, 4.69, 15.008], [7.198, 9.526, 18.254], [10.028, 0.94, 20.277], [1.65, 3.067, 13.878], [10.484, 10.01, 12.072], [4.206, 9.373, 16.146], [5.611, 4.681, 16.334], [7.356, 9.482, 15.697], [2.189, 0.967, 20.103]]}, "run_times": ["melt and quench of 2 cells with the learned potential PET-MAD, 64 runs (167 atoms): 2,198 to 5,566 s each on 4 vCPUs (AMD EPYC, Intel Xeon).", "r²SCAN relaxation, 126 runs (167 atoms): 464 to 2,508 s each on 16 vCPUs (AMD EPYC, Intel Xeon).", "HSE06 single point, 4 runs (167 atoms): 649 to 1,400 s each on 16 vCPUs (AMD EPYC, Intel Xeon)."]}